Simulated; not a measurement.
{"series": "Core levels after a step on TiN(111), with a full layer of NH in the places of the next N: MCl₄ binds at N–H and loses Cl as HCl", "what_changes": "the central atom M", "about": "These values are gathered from the members' own records, and the series may have further members that aren't given here. A pair of members is compared in the methods that have both. The methods disagree on it if two put it in opposite orders, each by more than any stated margin, and it's otherwise too close to tell if one is within that margin. Signs are counted likewise. A percentage is null where the mean size is within the margin. Agreement between methods doesn't show that they're right.", "quantities": [{"quantity": "Cl 2p3/2 binding energy from the Fermi level, in eV", "methods_and_checks": ["Plane-wave PAW DFT in VASP 6.6.1, as the difference of total energies with and without a core hole, corrected on a surface for the hole's periodic images. Each functional takes the same structure, which r²SCAN+rVV10 in our DFT code relaxed, mostly from a learned potential's proposal. Each element's binding energies are tied to one measured line, so the functionals' agreement on their size shows little, and it's their changes between members that test them. The runs have a frozen core, and on our test molecules r²SCAN's 2p shifts of Al, Si, P and S were on average 6 to 7% larger than all-electron PySCF's, by up to 0.6 eV, and some metals' were off by as large a share or more. A small shift whose initial- and final-state parts nearly cancel can be off by a larger one. A member with unlike atoms of an element gives the sort that its note names. Unless the quantity names an element, that atom can be of another element from one member to the next, as the one that binds comes first. Outside metals each face has its own zero, its vacuum level, so a change of binding energy between faces includes that of their potentials, and spectra wouldn't show it as it stands. Members can differ in their site and coverage, and their own records have the known errors."], "members": [{"member": "Hf", "note": "2p3/2 of Cl in Cl3Hf, bonded to Hf; its sort is unchecked against measurements", "r²SCAN": 198.58, "RPBE": 198.53, "PBEsol": 198.55}, {"member": "Si", "note": "2p3/2 of Cl in Cl3Si, bonded to Si; its sort is unchecked against measurements", "r²SCAN": 200.58, "RPBE": 200.41, "PBEsol": 200.43}, {"member": "Ti", "note": "2p3/2 of Cl in Cl3Ti, bonded to Ti; the mean of 1 at 197.53 and 2 at 197.92 in r²SCAN; its sort is unchecked against measurements", "r²SCAN": 197.79, "RPBE": 197.76, "PBEsol": 197.82}, {"member": "Zr", "note": "2p3/2 of Cl in Cl3Zr, bonded to Zr; its sort is unchecked against measurements", "r²SCAN": 198.49, "RPBE": 198.43, "PBEsol": 198.47}], "agreement": {"margin": 0.1, "all methods": {"on_each_member's_sign": {"agree": 4, "disagree": 0}, "on_each_pair's_order": {"agree": 5, "disagree": 0, "too_close_to_tell": 1}}, "RPBE against r²SCAN": {"on_each_member's_sign": {"agree": 4, "disagree": 0}, "on_each_pair's_order": {"agree": 5, "disagree": 0, "too_close_to_tell": 1}, "mean_difference": -0.0775, "mean_absolute_difference_as_percent_of_the_mean_size": 0.0, "mean_absolute_difference_in_changes_between_members_as_percent_of_their_mean_size": 5.1}, "PBEsol against r²SCAN": {"on_each_member's_sign": {"agree": 4, "disagree": 0}, "on_each_pair's_order": {"agree": 5, "disagree": 0, "too_close_to_tell": 1}, "mean_difference": -0.0425, "mean_absolute_difference_as_percent_of_the_mean_size": 0.0, "mean_absolute_difference_in_changes_between_members_as_percent_of_their_mean_size": 6.5}}}, {"quantity": "shift from the substrate's own line, of a surface atom that the species has changed, in eV", "methods_and_checks": ["Plane-wave PAW DFT in VASP 6.6.1, as the difference of total energies with and without a core hole, corrected on a surface for the hole's periodic images. Each functional takes the same structure, which r²SCAN+rVV10 in our DFT code relaxed, mostly from a learned potential's proposal. Each element's binding energies are tied to one measured line, so the functionals' agreement on their size shows little, and it's their changes between members that test them. The runs have a frozen core, and on our test molecules r²SCAN's 2p shifts of Al, Si, P and S were on average 6 to 7% larger than all-electron PySCF's, by up to 0.6 eV, and some metals' were off by as large a share or more. A small shift whose initial- and final-state parts nearly cancel can be off by a larger one. A member with unlike atoms of an element gives the sort that its note names. Unless the quantity names an element, that atom can be of another element from one member to the next, as the one that binds comes first. Outside metals each face has its own zero, its vacuum level, so a change of binding energy between faces includes that of their potentials, and spectra wouldn't show it as it stands. Members can differ in their site and coverage, and their own records have the known errors."], "members": [{"member": "Hf", "note": "1s of surface N bonded to 3 Ti, and to Hf of the species; its sort is unchecked against measurements", "r²SCAN": -1.23, "RPBE": -1.23, "PBEsol": -1.23}, {"member": "Si", "note": "1s of surface N bonded to 3 Ti, and to Si of the species; its sort is unchecked against measurements", "r²SCAN": -0.34, "RPBE": -0.39, "PBEsol": -0.4}, {"member": "Ti", "note": "1s of surface N bonded to 3 Ti, and to Ti of the species; its sort is unchecked against measurements", "r²SCAN": -1.15, "RPBE": -1.15, "PBEsol": -1.14}, {"member": "Zr", "note": "1s of surface N bonded to 3 Ti, and to Zr of the species; its sort is unchecked against measurements", "r²SCAN": -1.21, "RPBE": -1.21, "PBEsol": -1.21}], "agreement": {"margin": 0.1, "all methods": {"on_each_member's_sign": {"agree": 4, "disagree": 0}, "on_each_pair's_order": {"agree": 3, "disagree": 0, "too_close_to_tell": 3}}, "RPBE against r²SCAN": {"on_each_member's_sign": {"agree": 4, "disagree": 0}, "on_each_pair's_order": {"agree": 3, "disagree": 0, "too_close_to_tell": 3}, "mean_difference": -0.0125, "mean_absolute_difference_as_percent_of_the_mean_size": 1.3, "mean_absolute_difference_in_changes_between_members_as_percent_of_their_mean_size": 5.5}, "PBEsol against r²SCAN": {"on_each_member's_sign": {"agree": 4, "disagree": 0}, "on_each_pair's_order": {"agree": 3, "disagree": 0, "too_close_to_tell": 3}, "mean_difference": -0.0125, "mean_absolute_difference_as_percent_of_the_mean_size": 1.8, "mean_absolute_difference_in_changes_between_members_as_percent_of_their_mean_size": 7.7}}}]}